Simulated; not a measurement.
{"what": "The passage of one Rh atom through monolayer 1H-MoSe₂ with one Se vacancy in the upper face.", "series": ["Metals through monolayer 1H-MoSe₂ with one Se vacancy in the upper face (the metal changes)", "Rh through openings in monolayer 1H-MoSe₂ (the opening changes)", "Rh through sheets with one chalcogen vacancy in the upper face (the sheet changes)"], "method": "Plane-wave PAW DFT in our DFT code, with a smooth cutoff about 450 eV, Gaussian smearing of 0.01 eV, a dipole correction and a search for lower electronic states at each minimum and top. Structures, and every value that names no other method, are from r²SCAN+rVV10 on Γ alone, at its own lattice constant. The values of HSE06+rVV10, rev-vdW-DF2, RPBE are single points at those structures, and not their own minima or saddles. HSE06's rVV10 has our DFT code's own fitted damping. RPBE has no dispersion. Each value under energies includes the change that r²SCAN+rVV10 gave on a Γ-centred 3×3 k-mesh. The periodic cell is neutral, with one guest, and the sheet free-standing, with no substrate, metal film or field. Energies are static, with no zero-point or thermal terms, and with collinear spin and no spin–orbit coupling.", "search": "The learned potential PET-MAD-S 1.6 proposed the structures: it dropped the atom on up to ten spots of each face (or of one, where they're alike) and put it at 16 random places in the sheet, all within 2.5 Å of the defect's middle, and relaxed 14 ways through, of which 3 had their minima relaxed in DFT. The minima and tops given here were then relaxed in r²SCAN+rVV10, with every atom free and the cell fixed, the tops by a climbing elastic band. The atom was also dropped into the widest channel in r²SCAN+rVV10 itself. The path is the lowest over all those hops, which may be joined through copies by symmetry. Hops that looked far lower than the highest weren't climbed. No path was tried on which the atom stays behind in place of one of the sheet's, so a lower route may exist.", "lab_check": "The barriers are unchecked, as we found no measured one for a metal's passage through a known opening. Against related measurements, mostly on supported sheets or bulk crystals, r²SCAN+rVV10 missed two of our marks. Taking a top under the free atom's energy plus 0.3 eV as passable, it gave 4 of 5 reported outcomes (3 of them inferred with DFT's help), but not the only one that was blocked, Au at bilayer silica. For K on graphene it gave a binding 46% (0.46 eV) stronger, and a height just over 7% lower, than those on graphite, against marks of 25% and 7%. It met our marks on 6 bond lengths in graphene's holes (1.2% off on average; 4 are EXAFS fits of N-doped carbon powders) and on adatoms' sites and magnetism (5 of 6 right, but not Co's site).", "known_errors": "The search can miss a lower path or minimum. A second one, with other random starts and twice the effort, moved 5 of 58 random cases' barriers by over 0.1 eV: one down by 0.4 eV (53%), and four up by 8 to 14%. Another learned potential led DFT to a barrier over 0.1 eV lower in 2 of 27 (by 4 to 5%), and to such a deeper minimum in 1 of 28 (by 7% of its binding). Cells about twice as large moved 10 barriers by 0.05 eV on average (1.5% of their mean, but 45% of the smallest), and their binding energies by up to 7%, though the cases that depend most on the k-mesh weren't among them. In 4 cases VASP, on the same structures, differed by up to 0.02 eV in the barrier (at most 8%) and up to 0.13 eV in the binding energy (29% of that one).", "definitions": "A minimum counts if the guest has pulled none of the sheet's atoms from its place and lies within 3.3 Å of the defect's axis, or else only where no other was found. A landing is the lowest such one that an atom dropped from that side relaxed into, which can lie within the sheet, or at which the proposed paths stopped at over 2.2 Å from the middle on that side, if the way from there has the same top. A barrier is the path's top over that landing, so it leaves out the energy to get away again afterwards. The binding energy is the free atom's and the empty sheet's, less that of the deepest minimum that counts, which needn't lie on the path. A height is over the sheet's middle plane, as that lies about the atom. The solid metal is fcc Rh.", "empty_sheet": {"cell": "Mo27Se53", "unstrained_lattice_constant_A": 3.304, "faces_are_alike": false, "widest_straight_channel_radius_to_the_nuclei_A": 1.83, "cell_moment_muB": {"r²SCAN+rVV10": 0.0, "HSE06+rVV10": 0.0, "rev-vdW-DF2": 0.0, "RPBE": 0.0}, "highest_filled_and_lowest_empty_level_from_the_upper_vacuum_eV": {"r²SCAN+rVV10": [-5.6, -4.42], "HSE06+rVV10": [-5.84, -4.23]}, "about": "This is the lowest form that was found from starts near the plain cut. One whose atoms have hopped to other sites could be lower.", "largest_move_as_the_opening_relaxed_A": 0.16}, "free_atom_moment_muB": {"r²SCAN+rVV10": 3.0, "HSE06+rVV10": 3.0, "rev-vdW-DF2": 3.0, "RPBE": 3.0}, "energies": {"barrier_from_above_eV": {"r²SCAN+rVV10": 3.29, "HSE06+rVV10": 3.4, "rev-vdW-DF2": 3.14, "RPBE": 3.21}, "barrier_from_below_eV": {"r²SCAN+rVV10": 1.21, "HSE06+rVV10": 1.23, "rev-vdW-DF2": 1.12, "RPBE": 1.39}, "binding_energy_eV": {"r²SCAN+rVV10": 4.82, "HSE06+rVV10": 4.61, "rev-vdW-DF2": 5.06, "RPBE": 3.97}, "top_over_the_free_atom_eV": {"r²SCAN+rVV10": -1.53, "HSE06+rVV10": -1.2, "rev-vdW-DF2": -1.92, "RPBE": -0.76}, "deepest_minimum_over_the_solid_metal_eV": {"r²SCAN+rVV10": 0.96}, "top_over_the_solid_metal_eV": {"r²SCAN+rVV10": 4.26}, "deepest_minimum_over_an_adatom_on_the_perfect_sheet_eV": {"r²SCAN+rVV10": -2.13, "HSE06+rVV10": -2.18, "rev-vdW-DF2": -2.06, "RPBE": -1.86}, "top_over_an_adatom_on_the_perfect_sheet_eV": {"r²SCAN+rVV10": 1.17, "HSE06+rVV10": 1.22, "rev-vdW-DF2": 1.08, "RPBE": 1.35}}, "agreement": {"barrier_from_above": "The 4 functionals span 0.26 eV (8% of r²SCAN+rVV10's value), and agree on the sign.", "binding_energy": "The 4 functionals span 1.09 eV (23% of r²SCAN+rVV10's value), and agree on the sign.", "top_over_the_free_atom": "The 4 functionals span 1.16 eV (76% of r²SCAN+rVV10's value), and agree on the sign."}, "rates": {"about": "log₁₀ of the passages a second of an atom at the upper landing, by Arrhenius's law with an assumed, and not calculated, attempt frequency of 10¹³ per second. It leaves out getting away on the far side, and the atom's leaving by easier ways.", "at_100_C": {"r²SCAN+rVV10": -31.4, "HSE06+rVV10": -32.9, "rev-vdW-DF2": -29.4, "RPBE": -30.4, "spread_in_decades": 3.5}, "at_400_C": {"r²SCAN+rVV10": -11.6, "HSE06+rVV10": -12.5, "rev-vdW-DF2": -10.5, "RPBE": -11.0, "spread_in_decades": 1.9}}, "landing_from_above": {"height_A": 1.78, "nearest_neighbours_A": {"Mo": [2.53, 2.63, 2.63]}, "guest_hirshfeld_moment_muB": 0.81, "guest_bader_charge_e": -0.19, "largest_move_of_a_sheet_atom_A": 0.1, "cell_moment_muB": {"r²SCAN+rVV10": 1.0, "HSE06+rVV10": 1.0, "rev-vdW-DF2": 1.0, "RPBE": 1.0}, "highest_filled_and_lowest_empty_level_from_the_upper_vacuum_eV": {"r²SCAN+rVV10": [-5.33, -4.77], "HSE06+rVV10": [-5.69, -4.16]}}, "landing_from_below": {"height_A": -2.8, "nearest_neighbours_A": {"Se": [2.34, 2.34, 2.38], "Mo": [2.76]}, "guest_hirshfeld_moment_muB": 0.7, "guest_bader_charge_e": 0.11, "largest_move_of_a_sheet_atom_A": 0.24, "cell_moment_muB": {"r²SCAN+rVV10": 1.0, "HSE06+rVV10": 1.0, "rev-vdW-DF2": 1.0, "RPBE": 1.0}, "highest_filled_and_lowest_empty_level_from_the_upper_vacuum_eV": {"r²SCAN+rVV10": [-5.29, -4.82], "HSE06+rVV10": [-5.58, -4.38]}}, "top_of_the_path": {"height_A": -1.09, "nearest_neighbours_A": {"Mo": [2.21, 2.61, 2.8], "Se": [2.33, 2.38, 2.66]}, "guest_hirshfeld_moment_muB": 0.17, "guest_bader_charge_e": -0.24, "sheet_bonds_opened": ["Mo–Se from 2.49 to 3.91 Å"], "largest_move_of_a_sheet_atom_A": 0.91, "cell_moment_muB": {"r²SCAN+rVV10": 1.0, "HSE06+rVV10": 1.0, "rev-vdW-DF2": 1.0, "RPBE": 1.0}, "highest_filled_and_lowest_empty_level_from_the_upper_vacuum_eV": {"r²SCAN+rVV10": [-5.3, -5.01], "HSE06+rVV10": [-5.63, -4.89]}, "energy_of_bending_the_sheet_alone_eV": 4.53}, "path": {"about": "From above to below, in r²SCAN+rVV10, without the finer mesh. Energies count from the landing from above, and the images' include the smearing's entropy.", "steps": [{"minimum_eV": 0.0, "height_A": 1.78, "nearest_neighbours_A": {"Mo": [2.53, 2.63, 2.63]}}, {"hop": "climbed", "top_eV": 3.15, "images_height_A": [1.78, 1.51, 1.1, 0.51, -0.17, -0.56, -0.76], "images_eV": [0.0, 0.21, 0.87, 2.27, 3.11, 3.15, 3.06], "images_cell_moment_muB": [1.0, 1.0, 1.0, 1.0, 1.0, 1.0, 1.0]}, {"minimum_eV": 3.06, "height_A": -0.76, "nearest_neighbours_A": {"Mo": [2.21, 2.51, 2.67], "Se": [2.35, 2.43, 2.64]}}, {"hop": "climbed", "top_eV": 3.25, "images_height_A": [-0.76, -1.09, -1.34, -2.05, -2.73, -1.92, -2.8], "images_eV": [3.06, 3.25, 2.8, 3.11, 2.17, 2.75, 2.08], "images_cell_moment_muB": [1.0, 1.0, 1.0, 1.0, 1.0, 1.0, 1.0], "its_dips_relaxed": [{"minimum_eV": 2.76, "height_A": -1.39, "nearest_neighbours_A": {"Mo": [2.24, 2.71, 2.75], "Se": [2.31, 2.37, 2.53]}}, {"minimum_eV": 2.08, "height_A": -2.8, "nearest_neighbours_A": {"Se": [2.34, 2.34, 2.38], "Mo": [2.76]}}]}, {"minimum_eV": 2.08, "height_A": -2.8, "nearest_neighbours_A": {"Se": [2.34, 2.34, 2.38], "Mo": [2.76]}}], "crosses_this_far_from_the_axis_A": 1.5, "higher_paths_tops_eV": [3.83]}, "structures": {"about": "Cartesian positions in Å, from r²SCAN+rVV10, of the guest and of 24 of the sheet's atoms about its way.", "cell": [[14.866, 8.583, 0.0], [-14.866, 8.583, 0.0], [0.0, 0.0, 17.0]], "empty": ["Mo 3.26 -1.88 -0.04", "Mo 1.57 0.90 -0.10", "Se 3.19 0.00 1.62", "Se 3.29 0.02 -1.70", "Mo 4.93 0.95 0.00", "Mo -1.57 0.90 -0.10", "Se 0.00 0.00 -1.81", "Mo -3.29 3.79 0.00", "Se -1.60 2.76 1.62", "Se -1.66 2.84 -1.70", "Mo 0.00 3.77 -0.04", "Se 1.60 2.76 1.62", "Se 1.66 2.84 -1.70", "Se 0.00 5.67 1.65", "Se 0.00 5.72 -1.65", "Mo 3.29 3.79 0.00", "Mo -3.26 -1.88 -0.04", "Se -1.59 -2.76 1.62", "Se -1.63 -2.86 -1.70", "Mo 0.00 -1.81 -0.10", "Se 1.59 -2.76 1.62", "Se 1.63 -2.86 -1.70", "Se -3.19 0.00 1.62", "Se -3.29 0.02 -1.70"], "landing_from_above": ["Rh 0.06 0.04 1.70", "Mo 3.29 -1.92 -0.03", "Mo 1.61 0.93 -0.10", "Se 3.21 -0.03 1.62", "Se 3.32 0.00 -1.70", "Mo 4.93 0.94 0.00", "Mo -1.63 0.97 -0.08", "Se -0.01 -0.01 -1.75", "Mo -3.30 3.81 0.00", "Se -1.62 2.81 1.63", "Se -1.67 2.88 -1.71", "Mo -0.01 3.81 -0.03", "Se 1.58 2.79 1.62", "Se 1.65 2.87 -1.70", "Se -0.01 5.70 1.65", "Se 0.00 5.74 -1.66", "Mo 3.29 3.80 0.00", "Mo -3.27 -1.89 -0.02", "Se -1.59 -2.79 1.63", "Se -1.65 -2.87 -1.70", "Mo 0.03 -1.90 -0.08", "Se 1.62 -2.81 1.63", "Se 1.66 -2.89 -1.71", "Se -3.21 0.02 1.63", "Se -3.31 0.01 -1.70"], "landing_from_below": ["Rh 1.74 1.01 -2.98", "Mo 3.27 -1.94 -0.06", "Mo 1.55 0.90 -0.23", "Se 3.13 0.01 1.51", "Se 3.44 -0.11 -1.82", "Mo 4.94 0.95 -0.03", "Mo -1.55 0.95 -0.12", "Se -0.11 -0.06 -1.93", "Mo -3.30 3.80 0.01", "Se -1.59 2.77 1.62", "Se -1.69 2.87 -1.72", "Mo -0.04 3.80 -0.06", "Se 1.57 2.71 1.51", "Se 1.63 3.04 -1.82", "Se 0.00 5.67 1.66", "Se -0.03 5.77 -1.65", "Mo 3.29 3.80 -0.03", "Mo -3.26 -1.88 -0.03", "Se -1.57 -2.75 1.60", "Se -1.62 -2.88 -1.69", "Mo 0.05 -1.82 -0.12", "Se 1.60 -2.76 1.62", "Se 1.64 -2.90 -1.72", "Se -3.16 0.02 1.60", "Se -3.31 0.04 -1.69"], "top_of_the_path": ["Rh 0.44 1.36 -1.29", "Mo 3.35 -1.79 0.01", "Mo 2.15 0.95 0.05", "Se 3.43 -0.07 1.89", "Se 3.53 0.01 -1.72", "Mo 5.05 0.95 0.09", "Mo -1.91 0.67 -0.39", "Se -0.60 -0.43 -2.35", "Mo -3.28 3.76 -0.07", "Se -1.53 2.58 1.36", "Se -1.68 2.86 -1.85", "Mo 0.07 3.90 -0.17", "Se 1.68 2.87 1.59", "Se 1.83 3.20 -1.88", "Se 0.01 5.66 1.65", "Se 0.01 5.86 -1.71", "Mo 3.38 3.85 0.04", "Mo -3.40 -1.95 -0.13", "Se -1.68 -2.73 1.53", "Se -1.82 -3.05 -1.80", "Mo -0.24 -1.86 -0.31", "Se 1.45 -2.59 1.50", "Se 1.66 -2.79 -1.71", "Se -3.27 -0.06 1.54", "Se -3.65 -0.09 -1.90"]}, "run_times": ["relaxation with r²SCAN+rVV10 in our DFT code (3 atoms): 7 s on 8 vCPUs (AMD EPYC).", "starting structures, relaxed by the learned potential PET-MAD-S 1.6 (80 atoms): 46 s on 4 vCPUs (AMD EPYC).", "r²SCAN+rVV10 relaxations in our DFT code, with searches for lower electronic states, 26 runs (80 to 81 atoms): 147 to 777 s each on 16 vCPUs (AMD EPYC).", "a search for resting places and paths, by the learned potential PET-MAD-S 1.6 (81 atoms): 1,105 s on 8 vCPUs (AMD EPYC).", "r²SCAN+rVV10 climbing elastic band in our DFT code, with a search for lower electronic states at its top, 6 runs (81 atoms): 1,703 to 3,773 s each on 16 vCPUs (AMD EPYC).", "single points in our DFT code, with searches for lower electronic states, by r²SCAN+rVV10, rev-vdW-DF2, RPBE, 5 runs (1 to 81 atoms): 60 to 1,979 s each on 16 vCPUs (AMD EPYC, Intel Xeon).", "HSE06+rVV10 single point in our DFT code, started from r²SCAN+rVV10's, with searches for lower electronic states, 4 runs (1 to 81 atoms): 14 to 65 s each on one H200.", "single points in our DFT code, with searches for lower electronic states, by r²SCAN+rVV10 (80 atoms): 723 s on 16 vCPUs (Intel Xeon).", "HSE06+rVV10 single point in our DFT code, started from r²SCAN+rVV10's, with searches for lower electronic states (80 atoms): 50 s on one H100.", "r²SCAN+rVV10 relaxation of the solid metal in our DFT code (1 atoms): 10 s on 8 vCPUs (AMD EPYC)."]}